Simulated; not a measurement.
{"formula": "BaPr2ZnO5", "space_group": "I4/mcm", "property": "lattice thermal conductivity", "of": {"temperature_K": 600}, "method": {"name": "the phonons' Boltzmann equation with three-phonon, four-phonon and isotope scattering, and wave-like tunnelling between branches, on forces from r²SCAN", "program": "Our DFT code, phono3py 4.13 and FourPhonon 1.3, with our own scripts for the force constants", "known_error": "In our test of r²SCAN near 300 K on 7 crystals with such strongly damped phonons, it was typically a factor of 1.4 from the measured value, and mostly too low."}, "notes": ["The crystal is taken as perfectly ordered, and any mixing of its elements on one kind of site, as in a solid solution, would usually lower the conductivity, and greatly if their masses differ widely.", "The conductivity is a mean over directions, for the perfect lattice as it is at 0 K, whether or not that survives to this temperature.", "The force constants were fitted to the forces in 66 randomly displaced supercells, with Born charges found by perturbation theory in our DFT code with r²SCAN.", "The strongest bonds set the cubic forces' share, which says little of a loosely held atom.", "The carriers' medians are weighted by the heat that each mode carries, and that of the free path needn't be the product of the other two. These medians follow whichever modes still carry the heat, so more scattering can raise them.", "Branches are counted from the lowest at each wavevector.", "The phonons' mesh has 490 wavevectors, and a listed mode's share of the heat is that of all its equivalent wavevectors together. The modes nearest Γ also stand for the longer waves that the mesh misses, so their shares, and those of the lowest frequencies, depend on the mesh. The four-phonon rates are sampled at random, so the lifetime and share of a mode that is scattered mostly that way can be far off.", "Tunnelling between branches is in the conductivity, and is left out of the shares of the heat and of the medians.", "The 4f levels of Pr, which scatter phonons and hold heat in a real crystal, are left out.", "Wavevectors q are in the reciprocal axes of the conventional cell.", "Our tests of these vibrations against measurement had no crystal with a partly filled 4f shell in the core.", "The remaining notes are on the crystal's structure and ground state.", "Pr is calculated as trivalent, with its 4f electrons held in the core, so their moment and levels are left out. Its PAW file is pslibrary's, regenerated with an added f projector that was set by agreement with VASP.", "Pr's filled 4f level can really lie above the anions' bands, and narrow the gap greatly.", "The gap in r²SCAN is usually too narrow, unless a real 4f level lies inside it."], "caution": "Some of these results are doubtful; see the notes after them.", "structure": {"cell": {"a": 6.831, "c": 11.589}, "sites": [["Ba", "4a", 0, 0, 0.25], ["Pr", "8h", 0.1724, 0.6724, 0], ["Zn", "4b", 0, 0.5, 0.25], ["O", "4c", 0, 0, 0], ["O", "16l", 0.144, 0.644, 0.3677]], "relaxed_in": "r²SCAN", "starting_structure": "a calculated one from the Open Quantum Materials Database"}, "values": {"conductivity_W_per_m_K": 1.7, "conductivity_by_axis_W_per_m_K": {"a": 1.7, "b": 1.7, "c": 1.8}, "isotopically_pure_conductivity_W_per_m_K": 1.7, "conductivity_in_100_nm_grains_W_per_m_K": 1.5, "conductivity_by_axis_within_one_100_nm_grain_W_per_m_K": {"a": 1.5, "b": 1.5, "c": 1.6}, "frequency_below_which_heat_is_carried_in_100_nm_grains_cm-1": {"50%": 63, "90%": 254}, "percent_of_heat_by_the_lowest_three_branches_in_100_nm_grains": 56, "lattice_thermal_diffusivity_mm2_per_s": 0.65, "isochoric_heat_capacity_MJ_per_m3_K": 2.64, "heat_carriers": {"median_free_path_nm": 7.3, "median_speed_km_per_s": 2.6, "median_lifetime_ps": 2.9, "percent_of_heat_capacity_that_carries_half_the_heat": 0.79}, "frequency_below_which_heat_is_carried_cm-1": {"50%": 54, "90%": 235}, "percent_of_heat_by_frequency_cm-1": {"0 to 50": 46, "50 to 100": 23, "100 to 150": 13, "150 to 200": 6, "200 to 250": 4, "250 to 300": 3, "300 to 350": 1, "350 to 400": 2, "over 400": 3}, "percent_of_heat_by_branch": {"1": 20, "2": 23, "3": 19, "4": 1, "5": 1, "6": 1, "7 to 54": 34}, "modes_that_carry_the_most_heat": [{"branch": 1, "at": "q = (1/7, 0, 1/5)", "equivalent_wavevectors": 8, "frequency_cm-1": 28, "speed_km_per_s": 3.0, "lifetime_ps": 16, "percent_of_heat": 5.0}, {"branch": 3, "at": "q = (1/7, 0, 0)", "equivalent_wavevectors": 4, "frequency_cm-1": 38, "speed_km_per_s": 5.2, "lifetime_ps": 7.8, "percent_of_heat": 4.7}, {"branch": 3, "at": "q = (0, 0, 1/5)", "equivalent_wavevectors": 2, "frequency_cm-1": 33, "speed_km_per_s": 5.6, "lifetime_ps": 18, "percent_of_heat": 4.7}, {"branch": 2, "at": "q = (1/7, 0, 0)", "equivalent_wavevectors": 4, "frequency_cm-1": 22, "speed_km_per_s": 3.1, "lifetime_ps": 18, "percent_of_heat": 3.7}, {"branch": 3, "at": "q = (1/7, 0, 1/5)", "equivalent_wavevectors": 8, "frequency_cm-1": 48, "speed_km_per_s": 4.9, "lifetime_ps": 4.1, "percent_of_heat": 3.4}, {"branch": 2, "at": "q = (1/7, 0, 1/5)", "equivalent_wavevectors": 8, "frequency_cm-1": 28, "speed_km_per_s": 3.0, "lifetime_ps": 9.7, "percent_of_heat": 3.0}, {"branch": 1, "at": "q = (1/7, 0, 0)", "equivalent_wavevectors": 4, "frequency_cm-1": 21, "speed_km_per_s": 2.9, "lifetime_ps": 11, "percent_of_heat": 2.0}, {"branch": 2, "at": "q = (1/7, 1/7, 1/5)", "equivalent_wavevectors": 8, "frequency_cm-1": 35, "speed_km_per_s": 2.8, "lifetime_ps": 8.0, "percent_of_heat": 1.9}], "heat_capacity_weighted_anharmonic_linewidth_percent_of_frequency": 7.9, "cubic_forces_at_classical_thermal_displacements_percent_of_harmonic": 22, "four_phonon_percent_of_heat_carrying_phonons_scattering": 17, "tunnelling_percent_of_conductivity": 35}, "ground_state": {"method": "r²SCAN", "program": "our DFT code", "energy_above_hull_meV_per_atom": 0, "magnetic_order_without_4f_moments": "none"}, "notes_on_the_results": {"notes": ["The conductivity would be 15% higher without four-phonon scattering, and unchanged in the relaxation-time approximation.", "Our own correction for the longest sound waves, which phono3py's mesh samples poorly, gives 9% of the conductivity.", "The grains' walls are taken to scatter every phonon. The conductivity in grains includes 0.60 W/(m K) of tunnelling, which was calculated again with the walls' scattering added to the modes' widths. The values by axis within one grain include tunnelling.", "Tunnelling isn't calculated again for the mean values without four-phonon scattering and with one isotope of each element, but is held at 0.60 W/(m K).", "By the fitted force constants, the lowest optical mode at Γ is 72 cm⁻¹, with 77% of its kinetic energy on Ba and 21% on Pr; and the lowest mode of the waves that double the cell, at q = (1/2, 0, 1/2), is 65 cm⁻¹, with 57% of its kinetic energy on Ba and 32% on Pr. A mode can be low because its atoms are heavy, so these shares needn't show which atom is held most loosely.", "At 600 K its phonons are strongly damped. Heat then also shifts their frequencies, which is left out, and can change the value by a third or more.", "A separate calculation of its harmonic spectrum, by frozen waves, found no imaginary mode at its own wavevectors."]}, "run_times": {"this_property": ["Drawing of randomly displaced supercells: 2 s on 4 vCPUs (Intel Xeon).", "Our DFT code, r²SCAN single point, 48 runs: from 8 s (90 atoms, 2 k-points) to 30 s (90 atoms, 9 k-points) on 16 vCPUs, summing to 11 min.", "Our DFT code, r²SCAN single point, 22 runs: from 16 s to 22 s (both of those: 54 atoms, 4 k-points) on 4 vCPUs (AMD EPYC), summing to 7.3 min.", "Our DFT code, r²SCAN DFPT permittivity and Born charges with their ground state (18 atoms, 32 k-points, 64-point k-mesh for the field's response in a reduced basis): 2.3 min on 16 vCPUs (AMD EPYC).", "phono3py and FourPhonon, phonon Boltzmann transport with three-phonon scattering and randomly sampled four-phonon processes, after a fit of force constants to given forces (18 atoms, 490 three-phonon q-points): 4.9 min on 16 vCPUs (AMD EPYC).", "Together these used 5.4 vCPU-hours."]}}